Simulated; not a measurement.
{"formula": "Pr4Si3S12", "space_group": "R3c", "property": "band gap", "method": {"name": "HSE06, without phonons or spin–orbit coupling", "program": "our DFT code", "known_error": "In our tests on six semiconductors with 4f electrons in the core, HSE06's gap was narrower than the measured one, mostly an edge of absorption, by 0.35 eV on average and by up to 0.6."}, "notes": ["Real 4f levels can lie within the gap, and absorb light below it.", "The remaining notes are on the crystal's structure and ground state.", "A real form can lie above another if it is made at high pressure or temperature. DFT can also misrank two forms, as r²SCAN puts rutile above anatase, and hcp Co above bcc.", "Pr is calculated as trivalent, with its 4f electrons held in the core, so their moment and levels are left out. Its PAW file is pslibrary's, regenerated with an added f projector that was set by agreement with VASP."], "values": {"band_gap_eV": 2.99, "gap_type": "direct", "valence_top_at": "Γ", "conduction_bottom_at": "Γ", "least_direct_gap_eV": 2.99}, "structure": {"cell": {"a": 19.301, "c": 8.021}, "sites": [["Pr", "6a", 0, 0, 0], ["Pr", "18b", 0.0034, 0.232, 0.2079], ["Si", "18b", 0.1476, 0.4673, 0.3237], ["S", "18b", 0.0002, 0.2674, 0.8486], ["S", "18b", 0.0832, 0.2015, 0.5077], ["S", "18b", 0.1257, 0.0602, 0.7498], ["S", "18b", 0.1537, 0.3813, 0.1702]], "relaxed_in": "r²SCAN", "starting_structure": "a calculated one from the Materials Project"}, "ground_state": {"method": "r²SCAN", "program": "our DFT code", "energy_above_hull_meV_per_atom": 14, "band_gap_eV": 2.42, "magnetic_order_without_4f_moments": "none"}, "notes_on_the_results": {"notes": ["The remaining notes are on the crystal's structure and ground state.", "The crystal lies 14 meV per atom above another structure of this formula, one built by analogy with a form of Gd₄Si₃S₁₂, in space group P2_1/c."]}, "run_times": {"this_property": ["Our DFT code, HSE06 single point with band energies (38 atoms, 3×3×3 k-mesh, bands at 3 k-points): 10 min on 32 vCPUs (AMD EPYC)."]}}